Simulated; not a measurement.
{"formula": "TlBaYBr6", "space_group": "P-31c", "property": "Bader charges", "method": {"name": "r²SCAN+rVV10, with Bader's analysis of the density", "program": "our DFT code", "known_error": "In our tests on over 100 crystals, our DFT code's and VASP's mean charges of an element differed by 0.01 e in the median, and by about 0.3 e at most, in perchlorates, where our DFT code's match a calculation with all the electrons."}, "notes": ["A Bader charge is not an oxidation state: in a salt it's usually smaller, and in an alloy it also counts how the atoms share the space.", "Our own script averages the atoms' charges, and gives any maximum of the density on a bond between two like atoms of a non-metal or metalloid to those atoms.", "The values leave out spin–orbit coupling.", "The remaining notes are on the crystal's structure and ground state.", "The gap of a halide in r²SCAN+rVV10 is typically 25 to 35% too narrow, by our tests.", "With spin–orbit coupling a gap in r²SCAN+rVV10 is usually too narrow, so it needn't be nearer the real one than the gap without."], "values": {"mean_charges_e": {"Tl": 0.73, "Ba": 1.58, "Y": 2.09, "Br": -0.73}, "mean_basin_volumes_Å3": {"Tl": 33.7, "Ba": 29.0, "Y": 14.7, "Br": 43.4}}, "structure": {"cell": {"a": 7.904, "c": 12.849}, "sites": [["Tl", "2b", 0, 0, 0], ["Ba", "2c", "1/3", "2/3", 0.25], ["Y", "2d", "2/3", "1/3", 0.25], ["Br", "12i", 0.0398, 0.3809, 0.6251]], "relaxed_in": "r²SCAN+rVV10", "starting_structure": "a calculated one from the Alexandria database"}, "ground_state": {"method": "r²SCAN+rVV10", "program": "our DFT code", "energy_above_hull_meV_per_atom": 74, "magnetic_order": "none"}, "notes_on_the_results": {"notes": ["The basins leave out 3% of the cell, where the density is under 0.001 electrons per bohr³."]}, "run_times": {"this_property": ["Our DFT code, r²SCAN+rVV10 single point with Bader charges (18 atoms, 75 k-points): 13 s on 16 vCPUs (Intel Xeon)."]}}